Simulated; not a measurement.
{"formula": "GaPSeS3", "space_group": "P1", "property": "point defect", "of": {"defect": "interstitial S"}, "method": {"name": "HSE06 supercell at one k-point, with the atoms held where r²SCAN left them after a search in PBEsol, and corrected for its size", "program": "VASP 6.6.1, with our DFT code for the band gap and the permittivities, and pydefect 0.10.1 for the correction"}, "notes": ["Charges from +2 to −2 were calculated, in a supercell of 48 atoms whose images lie 11.2 Å apart. There, at one mean-value k-point, away from Γ, VASP relaxed 16 defect structures with PBEsol, and then, with r²SCAN, the best at each charge that the defect held. A relaxation stops, often at its first step in the second functional, once it is predicted to gain under 4 meV more in the first or 8 meV in the second, and that gain is counted. One that runs out of steps may have up to 50 meV left. The size correction (after Kumagai and Oba) uses a static permittivity of 7.6 to 9.2 by axis.", "VASP then ran HSE06 on six of the defect's structures and on the perfect cell, with the atoms held. Those are the states that were stable in r²SCAN or might become so, and the hybrid hasn't tested any other charge. The valence-band top is the perfect cell's highest level, moved by r²SCAN's step from its k-point to the true top, and the gap of 3.1 eV is HSE06's by our DFT code.", "Only its likeliest places were calculated, so a lower one may have been missed. Only the nearest neighbours are listed, so longer bonds may be left out.", "The remaining notes are on the crystal's structure and ground state.", "The gap in r²SCAN is typically 20 to 30% too narrow, by our tests."], "caution": "Some of these results are doubtful; see the notes after them.", "structure": {"cell": {"a": 5.611, "b": 5.718, "c": 5.937, "alpha": 117.49, "beta": 118.06, "gamma": 90.1}, "sites": [["Ga", "1a", 0, 0, 0], ["P", "1a", 0.2567, 0.7616, 0.5057], ["Se", "1a", 0.8854, 0.4092, 0.2509], ["S", "1a", 0.1543, 0.0935, 0.7446], ["S", "1a", 0.3552, 0.8577, 0.2605], ["S", "1a", 0.5937, 0.6569, 0.7444]], "relaxed_in": "r²SCAN", "starting_structure": "a calculated one from the Open Quantum Materials Database"}, "values": {"host_band_gap_eV": 3.14, "stable_charges": null, "transition_levels": [{"charges": "+2/0", "above_valence_band_eV": 0.47, "below_conduction_band_eV": 2.66}, {"charges": "0/-2", "above_valence_band_eV": null, "below_conduction_band_eV": null}]}, "ground_state": {"method": "r²SCAN", "program": "our DFT code", "energy_above_hull_meV_per_atom": 3, "magnetic_order": "none"}, "notes_on_the_results": {"notes": ["The study in r²SCAN has these doubts. At a charge of −2, but for the move of the conduction-band bottom to HSE06's, electrons are bound hardly more deeply than in the perfect crystal, if at all, and may lie on the host. So that charge isn't counted. Whether a charge more negative than 0 is stable isn't known, since that turns on an energy that this method can't give. The hybrid ran only on its structures, so a level beside a charge of −2 isn't settled here either.", "As the Fermi level rises through the gap, the defect's charge seems to go from +2 to 0, then −2. (+2/0) lies 0.47 eV above the valence-band top and 2.66 eV below the conduction-band bottom. It takes more than one electron at once (negative U), and there the charge +1 lies 0.19 eV higher. (0/−2) isn't settled, and came out 2.92 eV above the valence-band top and 0.21 eV below the conduction-band bottom. It takes more than one electron at once (negative U), and there the charge −1 lies 0.19 eV higher.", "Counting from the valence-band top, the study from r²SCAN's energies, in the same gap, has (+2/0) at 0.46 eV; (0/−2) at 2.85 eV. Not all of that study's levels are settled.", "At a charge of −2, it has 1 Se at 2.20 Å and 1 Ga at 2.22 Å, and one Se atom has moved 1.9 Å off its site. At a charge of 0, it has 1 Se at 2.19 Å and 1 Ga at 2.25 Å, and one Se atom has moved 0.9 Å away from it. At a charge of +2, it has 1 S at 2.02 Å and 1 Se at 2.28 Å.", "That near the conduction-band bottom, and at so high a charge, (0/−2) may not lie in the gap at all, given the error of the correction for the cell's size.", "HSE06 often makes so wide a gap too narrow, by a few tenths of an eV or, in the widest, by over 2 eV, so levels may lie further from one edge or both than is given, and one just inside the true gap may be missed."], "on_the_method": {"known_error": "This sort of defect wasn't checked systematically, but donors' levels deeper than 0.1 eV were 0.3 eV from measured ones on average, and anion vacancies' 0.5 eV."}}, "run_times": {"this_property": ["Our DFT code, r²SCAN single point (6 atoms, 4×4×4 k-mesh): 14 s on 4 vCPUs (Intel Xeon).", "Our DFT code, HSE06 single point with band energies (6 atoms, 4×4×4 k-mesh, bands at 2 k-points): 35 s on 16 vCPUs (AMD EPYC).", "Our DFT code, r²SCAN single point with band energies (6 atoms, 5×5×5 k-mesh, bands at 4 k-points): 23 s on 4 vCPUs (Intel Xeon).", "Our DFT code, r²SCAN DFPT Γ-point phonons, permittivity and Born charges with their ground state (6 atoms, 120 k-points, further k-points of its own for the field's response): 30 s on 16 vCPUs (AMD EPYC).", "pydefect, finite-size charge corrections, 25 runs: 2 to 5 s each on 4 vCPUs, summing to 71 s.", "Its runs, timed or not, include those on the perfect crystal, and the semilocal search for the defect's structures."]}}